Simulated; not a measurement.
{"formula": "Zr4Mn7Ge6", "space_group": "Im-3m", "property": "magnetic ground state among collinear orders", "method": {"name": "r²SCAN", "program": "dft", "known_error": "On metals of V to Ni other than oxides and halides in our tests, it told rightly whether a magnet has a net moment or is an antiferromagnet in 82 of 96, made strong magnets' net moments 14% too large on average, and gave moments to 13 of 22 that have no magnetic order. Its competing phases and elements may have used any of our builds. Put on one zero, their energies agreed within 0.13 meV per atom in nine of ten, but about one magnetic run in fifty ended in another state."}, "notes": ["The moments are spins alone, and a site's is that within a sphere whose radius is about 0.4 of its atom's shortest bond.", "A label such as Mn1 counts that element's sites, in the structure's order.", "The polarisation is averaged over about 0.1 eV.", "Moments that are too large can reverse the polarisation's sign, as they do in iron.", "In our tests r²SCAN made most magnetic metals' net moments too large, a few by over half. A weak moment can be several times too large, and even a large one may not be real.", "r²SCAN's large moments on Mn made several metals' volumes over 5% too large in our tests."], "caution": "Some of these results are doubtful; see the notes after them.", "structure": {"cell": {"a": 8.152}, "sites": [["Zr", "8c", 0.25, 0.25, 0.25], ["Mn", "2a", 0, 0, 0], ["Mn", "12d", 0.25, 0, 0.5], ["Ge", "12e", 0.3124, 0, 0]], "relaxed_in": "r²SCAN", "starting_structure": "a calculated one from the Open Quantum Materials Database"}, "values": {"magnetic_order": "ferrimagnetic", "kind_of_order_is_decided_in_this_method": true, "net_moment_μB_per_formula_unit": 13.65, "magnetisation_T": 0.59, "site_moments_μB": {"Zr": -0.25, "Mn1": -3.32, "Mn2": 3.1, "Ge": -0.05}, "spin_polarisation_at_fermi_level_percent": 16, "list_of_orders": [{"order": "the ground state's order (spins opposed in none of the Mn2–Mn2 pairs at 2.90 Å and all of the Mn1–Mn2 pairs at 4.59 Å)", "energy_meV_per_magnetic_atom": -45}, {"order": "spins opposed in 1/3 of the Mn2–Mn2 pairs at 2.90 Å and half of the Mn1–Mn2 pairs at 4.59 Å", "energy_meV_per_magnetic_atom": -9.2}, {"order": "spins opposed in 1/3 of the Mn2–Mn2 pairs at 2.90 Å and 5/6 of the Mn1–Mn2 pairs at 4.59 Å", "energy_meV_per_magnetic_atom": -5.3}, {"order": "parallel spins", "energy_meV_per_magnetic_atom": 0}, {"order": "spins opposed in all of the Mn2–Mn2 pairs at 2.90 Å and half of the Mn1–Mn2 pairs at 4.59 Å", "energy_meV_per_magnetic_atom": 71}]}, "ground_state": {"method": "r²SCAN", "program": "dft", "energy_above_hull_meV_per_atom": 98}, "notes_on_the_results": {"notes": ["By their coarse meshes of k-points, the list's energies can be several meV off.", "Spins are parallel out to 4.08 Å, and opposed in all of the Mn1–Mn2 pairs at 4.56 Å and in none of the Mn2–Mn2 pairs at 4.99 Å.", "This is the lowest state found from 13 collinear starts. The list's distances and energies, per Mn, are from rougher runs with fewer k-points, on the structure relaxed from parallel spins. With the two compared states relaxed and with the full k-points, this state lies 53 meV per Mn below parallel spins. The list leaves out further states, from +10.5 up."]}}